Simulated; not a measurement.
{"formula": "PuTeCl", "space_group": "P2_1/m", "property": "relaxed structure and formation energy", "method": {"name": "r²SCAN+rVV10", "program": "dft", "known_error": "On compounds of Pa to Cm in our tests, with or without rVV10, it missed over 50 measured formation enthalpies by 0.07 to 0.08 eV per atom and 147 volumes by 2.2% on average."}, "notes": ["A learned potential took the relaxation's first steps, and DFT finished it. No distortion of lower symmetry was looked for, except any that an order of spins or orbitals brings, so the crystal may be unstable against one.", "The values with spin–orbit coupling rest on a further run, with no atom moved and the spins started along c. All the others leave it out. With Pa to Cm we haven't tested the coupling's effect on the formation energy against measurement, and it can differ much between functionals and between programs.", "The hull is built from a list of measured and predicted phases of these elements, in the same method. Most of those were relaxed by a learned potential and then loosely by DFT, which in a few left the potential's cell as it was.", "In our tests the cohesive energies of Th to Cm missed by up to 1 eV per atom.", "The density takes Pu's mass number as 244.", "A partly filled 5f shell has several states in r²SCAN, and a calculation can end in one that is up to 0.1 eV per atom above the lowest, with another gap and another ranking of the magnetic orders.", "The moments on plutonium are the spins alone, without the orbital moment, which opposes the spin and is usually as large or larger. The real moments on plutonium, and their order, may be quite different, or they may vanish. With five 5f electrons plutonium's real moment is about 1 μB at most, and with six it is zero, so a larger spin here doesn't mean a larger real moment.", "Plutonium has no stable isotope, so this crystal is radioactive.", "r²SCAN+rVV10 can choose the wrong magnetic order, or give one to a crystal that really has none."], "caution": "Some of these results are doubtful; see the notes after them.", "values": {"formation_energy_eV_per_atom": -1.856, "energy_above_hull_meV_per_atom": 49, "cohesive_energy_eV_per_atom": 4.36, "band_gap_eV": 0.61, "gap_is_direct": true, "least_direct_gap_eV": 0.61, "density_g_per_cm3": 6.97, "volume_Å3_per_atom": 32.33, "magnetic_order": "antiferromagnetic", "kind_of_order_is_decided_in_this_method": true, "net_moment_μB_per_formula_unit": 0.0, "formation_energy_with_spin_orbit_eV_per_atom": -1.816, "band_gap_with_spin_orbit_eV": 0.53, "dimensions_of_bonding": 3, "is_polar": false, "nearest_neighbours_Å": {"Pu–Cl": 2.84, "Pu–Te": 3.13}, "neighbours": {"Pu": "3 Cl (2 at 2.84 and 1 at 2.93 Å) and 4 Te (1 at 3.13, 1 at 3.15 and 2 at 3.16 Å)", "Te": "4 Pu (1 at 3.13, 1 at 3.15 and 2 at 3.16 Å)", "Cl": "3 Pu (2 at 2.84 and 1 at 2.93 Å)"}, "lowest_mixture_of_other_formulas": [{"formula": "Pu2Te3", "space_group": "Pnma", "share_of_atoms": 0.556, "formation_energy_eV_per_atom": -1.416, "structure_is_by_analogy": true}, {"formula": "PuCl3", "space_group": "P6_3/m", "share_of_atoms": 0.444, "formation_energy_eV_per_atom": -2.514, "structure_is_from": "the Materials Project"}], "energy_above_that_mixture_meV_per_atom": 48}, "structure": {"cell": {"a": 6.126, "b": 4.535, "c": 7.426, "beta": 109.89}, "sites": [["Pu", "2e", 0.1692, 0.25, 0.294], ["Te", "2e", 0.7108, 0.25, 0.392], ["Cl", "2e", 0.792, 0.25, 0.9243]], "relaxed_in": "r²SCAN+rVV10", "before_relaxation": {"source": "a calculated one from the Alexandria database", "space_group": "P2_1/m", "cell": {"a": 6.141, "b": 4.258, "c": 9.897, "beta": 107.64}, "sites": [["Pu", "2e", 0.1816, 0.25, 0.36], ["Te", "2e", 0.6994, 0.25, 0.3964], ["Cl", "2e", 0.906, 0.25, 0.8195]]}}, "notes_on_the_results": {"notes": ["The crystal's relaxation moved far from the starting structure.", "Through its 4 Te and 3 Cl, Pu shares edges with 8 Pu, and corners with 2 Pu.", "The crystal's strongest bonds, judged by their lengths, formed layers before its relaxation, and now form a three-dimensional network. A bond that joins them, Pu–Cl, has shortened from 5.10 to 2.93 Å.", "The formation energy is relative to distorted δ-Pu (not its usual form, antiferromagnetic in r²SCAN+rVV10, unlike the real metal), trigonal Te and Cl₂ molecules.", "The crystal lies 49 meV per atom above another structure of this formula, one built by analogy in space group P4/nmm. That structure has a formation energy of −1.905 eV per atom and 26.5 Å³ per atom, and is listed with 6 atoms in its primitive cell. On its own mesh of k-points, that structure's gap is zero in r²SCAN+rVV10 (a full calculation may find another magnetic order, and a gap that differs by about 1 eV).", "In its magnetic order, a distortion strains the crystal by up to 2.5% and shifts atoms by up to 0.05 Å, which is averaged out in the structure that is given. Before that averaging, Pu has 3 Cl (1 at 2.82, 1 at 2.86 and 1 at 2.93 Å).", "Its gap is called direct or indirect in the zone of the magnetic cell, which is twice as large as the crystal's primitive cell and folds its bands. r²SCAN puts the filled 5f levels of plutonium too high and the empty ones too low, so the real gap may be much wider than r²SCAN's.", "Spin–orbit coupling changes the gap by at most a third, and on average narrows the direct gaps by under a third of the least one, so the bands are taken not to be inverted by it."]}, "run_times": {"relaxation_and_ground_state": ["The learned potential PET-OMat, first guess at the structure, which DFT may not use (6 atoms): 6 s on 4 vCPUs (AMD EPYC).", "r²SCAN+rVV10 single point (6 atoms, 36 k-points, spin-polarised): 40 s on 4 vCPUs (Intel Xeon).", "r²SCAN+rVV10 single point, 30 runs (spin-polarised): from 19 s (12 atoms, 120 k-points, light settings) to 10 min (12 atoms, 252 k-points) on 16 vCPUs (Intel Xeon), summing to 53 min.", "r²SCAN+rVV10 relaxation, 3 runs (spin-polarised): from 1.9 min (6 atoms, 200 k-points, 4 steps) to 11 min (6 atoms, 144 k-points, 23 steps) on 16 vCPUs (Intel Xeon), summing to 15 min.", "r²SCAN+rVV10 relaxation (12 atoms, 252 k-points, spin-polarised, 7 steps): 26 min on 32 vCPUs (Intel Xeon).", "r²SCAN+rVV10 relaxation, with its SCF unconverged (12 atoms, 252 k-points, spin-polarised): 6.7 min on 16 vCPUs (Intel Xeon).", "r²SCAN+rVV10 single point with band energies, with its SCF unconverged, 2 runs (12 atoms, 252 k-points, spin-polarised): 11 min (bands at 196 k-points) and 15 min (bands at 29 k-points) on 16 vCPUs (Intel Xeon).", "r²SCAN+rVV10 single point with band energies, 2 runs (12 atoms, 252 k-points, spin-polarised): 18 min (bands at 29 k-points) and 19 min (bands at 196 k-points) on 32 vCPUs (Intel Xeon).", "r²SCAN+rVV10 single point with band energies (12 atoms, 36 k-points, bands at 12 k-points, spin-polarised): 6.2 min on 16 vCPUs (Intel Xeon).", "r²SCAN+rVV10+SOC single point with band energies, 2 runs (12 atoms, 36 k-points): 8.0 min (bands at 12 k-points) and 29 min (with a search for the band edges over many further k-points) on 16 vCPUs (Intel Xeon).", "Together these used 71 vCPU-hours."]}}